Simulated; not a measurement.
{"fragment": "SiH3SiHSiH3", "formula": "Si3H7", "covered_by": "C6H6*, 3 in the cell, or 1.8 a nm²", "abbreviations": {"C6H6": "benzene, C6H6"}, "face": "tetragonal MoSi₂(112)", "about": "Part of a network of reactions for the thermal atomic layer deposition of MoSi2 on itself. The slab was cut from the crystal at rev-vdW-DF2's lattice (a = 3.215, c = 7.867 Å), and is 8.3 Å thick, with its lowest 57% of atoms held and Si outermost. In rev-vdW-DF2 it had the lowest surface energy of 19 endings of 9 low-index faces that aren't polar, each in its smallest cell, at chemical potentials midway between those of the film's equilibria with its two neighbouring solids. In rev-vdW-DF2's tests of this slab with Cl, CO and an adatom, a finer k-mesh than the energies' moved an energy of adsorption by up to 0.02 eV (1.8%), a wider cell (where the site was the same) by 0.03 eV (2.3%), and more held layers by 0.09 eV (7.4%), where the percentages are of those energies' mean size. Its outer atoms shift off their symmetric places, in patterns that lie within 0.02 eV a cell of one another. The film is taken to be this form of the crystal, though it may grow in another, or be amorphous.", "method": "Plane-wave PAW DFT in our DFT code. rev-vdW-DF2 made the structures and vibrations, from starts that learned potentials proposed, and r²SCAN+rVV10, optB88-vdW and RPBE are single points on those structures. optB88-vdW is close kin to rev-vdW-DF2, so their agreement shows little. RPBE has no dispersion, so it binds large fragments too weakly, to the slab and to each other. A star marks what is adsorbed. Energies are electronic, with no zero-point energy unless they say so. PET-MAD ran with D3 dispersion. The slab is Mo32Si80, with its lowest 64 atoms held, in a cell of 1.65 nm² by 27.5 Å, with a dipole correction. Its k-mesh is 2×2 shifted for structures and 2×2 shifted for energies, which are extrapolated from a Gaussian smearing of 0.2 eV. Each energy had a search for lower electronic states. rev-vdW-DF2's also tested for a magnet, and the other methods have spin only where it found one. In a bond or a structure the slab's atoms are marked (s) and the layer's (l), and z is from the slab's highest atom under the layer alone. Atoms count as bonded within 1.22 times the sum of their covalent radii plus 0.1 Å, and hollows of different stacking aren't told apart. Wavenumbers are with the slab held still, so by the reduced mass the stretch of a bond to one of its atoms is too low, by up to about half where that atom is much the lighter. The layer is held still too, so the stretch of a heavy atom's bond to one of its light atoms can be several times too low. The layer's copies are spectators, and whatever the equation names is added to them. Every structure has that same count, which stay whole on the slab but are arranged anew, and its energy is taken against the layer alone, as its own search arranged it, which needn't be the lowest way. What is added can squeeze the spectators into the rest of a small cell, which can cost more than on a wide face at this coverage. Only a metal atom that is added, bare or in a complex, may bond to spectators, and not if one of its ligands is their like. Any other bond to one counts as another species, and so as another step. Whether such a layer would form, or last at a process's temperature, isn't tested here.", "the_layer_alone_in_rev-vdW-DF2": {"copies_by_their_bonds": {"C to 1 Si (×2)": 3}}, "known_errors": ["Against 9 binding energies of H, O and small molecules on Ru, Rh and Ir, derived from measurements, the mean absolute error was 0.33 eV (29% of the mean size) in rev-vdW-DF2, 0.49 (43%) in r²SCAN+rVV10, 0.33 (29%) in optB88-vdW and 0.29 (25%) in RPBE. In rev-vdW-DF2, all of them were too strong. RPBE's error is mostly that of NH₃ and two alkanes, which it binds too weakly or not at all. In rev-vdW-DF2, 7 differences between them of over 0.2 eV (0.61 on average) were 25% off, and 100% had the right sign. So rev-vdW-DF2 missed our pass mark (0.2 eV and 25%, with differences under 50% off and 85% right in sign). Trends between faces are barely tested. No measured case had a halogen, a precursor or a large ligand, or was on Mo or a compound.", "That check is of clean faces. Among spectators only two values were checked, water's binding among O on Ru and CO's barrier to burning among O on Rh (with 0.44 of a layer, against the measured 0.5), and the mean absolute error was 0.18 eV (20% of the mean size) in rev-vdW-DF2, 0.33 (37%) in r²SCAN+rVV10, 0.18 (21%) in optB88-vdW and 0.27 (30%) in RPBE. These are too few for a pass.", "A lower arrangement may exist. A fragment that is no step's reactant has seldom had such a start.", "Of 161 random states and tops on covered faces, a search twice as long from another seed found one lower by over 0.1 eV for 29 (18%), by 1.12 eV at most, and only a higher one for 25. It found one for 1 of the 2 that had none.", "In 14 random cases with no spin in the narrower cells, VASP's r²SCAN+rVV10 gave the saddles' heights over their two ends within 0.008 eV of this program's on average (1.0% of their mean size), and 0.04 eV at worst."], "search": "The learned potential PET-MAD relaxed 128 starts, and then 64 changes to the lowest. Some were set aside, as a spectator rose out of contact with the slab (54 starts); it broke up (6 starts); it bonded to a spectator (3 starts). Another learned potential relaxed the lowest again. DFT relaxed 4 of the proposed structures.", "reaction": "3 SiH4(g) → SiH3SiHSiH3* + 2.5 H2(g)", "its_energy_eV": {"covered": {"rev-vdW-DF2": -0.95, "r²SCAN+rVV10": -0.89, "optB88-vdW": -1.03, "RPBE": 0.29, "range": "1.32 eV, 167% of their mean size (0.14 eV without RPBE)", "signs": "differ, but only by RPBE's"}, "clean": {"rev-vdW-DF2": -1.08, "r²SCAN+rVV10": -1.09, "optB88-vdW": -1.12, "RPBE": -0.27}}, "rise_from_the_clean_face_eV": {"rev-vdW-DF2": 0.13, "r²SCAN+rVV10": 0.2, "optB88-vdW": 0.08, "RPBE": 0.56, "range": "0.48 eV, 198% of their mean size (0.12 eV without RPBE)", "signs": "agree"}, "in_rev-vdW-DF2": {"bonded": "Si to 1 Si", "bonded_on_the_clean_face": "Si to 1 Si", "bonds_to_the_slab_Å": {"Si5–Si(s)": [2.38]}, "own_bonds_Å": {"Si1–H2": 1.5, "Si1–H3": 1.5, "Si1–H4": 1.5, "Si1–Si5": 2.35, "Si5–H6": 1.51, "Si5–Si7": 2.37, "Si7–H8": 1.5, "Si7–H9": 1.5, "Si7–H10": 1.5}, "bader_charge_e": -0.13, "bader_charges_e": {"Si1": 1.89, "Si5": 0.64, "Si7": 1.88}, "work_function_eV": {"the_layer_alone": 4.27, "with_it": 4.46}, "wavenumbers_cm-1": "60 65 69 91 102 111 141 166 236 395 413 438 476 485 536 630 653 826 848 899 905 908 916 2058 2106 2123 2128 2131 2139 2145", "to_the_nearest_spectators_Å": ["Si5–H(l) 2.87", "Si5–H(l) 3.00", "H6–H(l) 3.78"], "structure_Å": "Si1 0.00 0.00 2.99; H2 0.06 -0.08 4.49; H3 -1.24 -0.70 2.54; H4 1.17 -0.76 2.44; Si5 0.19 2.24 2.32; H6 -0.73 3.07 3.18; Si7 2.42 2.70 2.95; H8 3.13 1.42 3.26; H9 2.49 3.57 4.17; H10 3.20 3.38 1.86; Si(s) -0.21 2.56 -0.01; H(l) 0.75 5.06 2.38; H(l) -2.74 1.61 2.32; H(l) -3.34 5.72 2.51"}, "notes": ["Some of the clean face's values are from a cell of another width."], "run_times": ["a search for a fragment's layers with the learned potential PET-MAD (172 atoms): 1,796 s on 16 vCPUs (AMD EPYC).", "anneals by molecular dynamics, and relaxations with a learned potential, and not DFT (148 atoms): 67 s on one shared H100.", "relaxations with a learned potential, and not DFT, 2 runs (148 to 158 atoms): 2 to 3 s each on one shared H100.", "rev-vdW-DF2 relaxation of a slab in our DFT code, 8 runs (148 to 158 atoms): 180 to 809 s each on 16 vCPUs (AMD EPYC, Intel Xeon).", "rev-vdW-DF2 single point on a slab in our DFT code, with a search for lower electronic states, 4 runs (148 to 158 atoms): 74 to 316 s each on 16 vCPUs (AMD EPYC, Intel Xeon).", "a search for a fragment's poses with the learned potential PET-MAD (122 atoms): 447 s on 16 vCPUs (AMD EPYC).", "a search for a fragment's poses among spectators with the learned potential PET-MAD (158 atoms): 1,097 s on 16 vCPUs (AMD EPYC).", "r²SCAN+rVV10 single point on a slab in our DFT code, with a search for lower electronic states, 2 runs (148 to 158 atoms): 122 to 561 s each on 16 vCPUs (AMD EPYC, Intel Xeon).", "optB88-vdW single point on a slab in our DFT code, with a search for lower electronic states, 2 runs (148 to 158 atoms): 43 to 99 s each on 16 vCPUs (AMD EPYC, Intel Xeon).", "RPBE single point on a slab in our DFT code, with a search for lower electronic states, 2 runs (148 to 158 atoms): 35 to 80 s each on 16 vCPUs (AMD EPYC, Intel Xeon).", "rev-vdW-DF2 force constants of an adsorbate by finite differences in our DFT code, 2 runs (158 atoms): 678 to 1,346 s each on 16 vCPUs (AMD EPYC, Intel Xeon)."]}